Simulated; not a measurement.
{"formula": "C4H18Cl2CuN10O2", "space_group": "P-1", "property": "band gap", "method": {"name": "HSE06, without phonons or spin–orbit coupling", "program": "dft", "known_error": "In our tests on nine magnetic oxides of copper, HSE06's gap was always wider than the measured one, by 1.4 eV on average."}, "notes": ["Excitations within a partly filled d shell can absorb light far below this gap.", "Coordinates of k are in the reciprocal axes of the conventional cell.", "The remaining notes are on the crystal's structure and ground state.", "r²SCAN+rVV10 can choose the wrong magnetic order, or give one to a crystal that really has none."], "caution": "The crystal's structure or ground state is in some doubt; see the notes after the results.", "structure": {"cell": {"a": 6.454, "b": 9.39, "c": 12.528, "alpha": 101.97, "beta": 106.5, "gamma": 105.25}, "sites": [["Cu", "2i", 0.2033, 0.431, 0.4394], ["C", "2i", 0.0437, 0.4702, 0.2073], ["C", "2i", 0.0109, 0.2034, 0.2053], ["C", "2i", 0.3938, 0.6562, 0.6741], ["C", "2i", 0.3099, 0.3835, 0.6703], ["O", "2i", 0.2072, -0.0199, 0.6086], ["O", "2i", 0.3165, 0.8652, 0.0754], ["N", "2i", 0.0323, 0.6864, 0.8455], ["N", "2i", 0.051, 0.9371, 0.871], ["N", "2i", 0.0032, 0.4473, 0.8673], ["N", "2i", 0.1561, 0.5333, 0.3191], ["N", "2i", 0.1052, 0.2353, 0.3182], ["N", "2i", 0.3218, 0.6286, 0.5611], ["N", "2i", 0.217, 0.3247, 0.557], ["N", "2i", 0.397, 0.5409, 0.7245], ["N", "2i", 0.3329, 0.2984, 0.7436], ["N", "2i", 0.4664, 0.7998, 0.751], ["H", "2i", -0.0246, 0.3339, 0.8303], ["H", "2i", 0.0399, 1.0278, 0.8412], ["H", "2i", 0.1104, 0.7262, 0.9348], ["H", "2i", 0.1989, 0.6507, 0.3418], ["H", "2i", 0.1477, 0.9594, 0.9558], ["H", "2i", 0.1379, 0.1428, 0.3406], ["H", "2i", 0.1369, 0.499, 0.9443], ["H", "2i", 0.1441, 0.2072, 0.5312], ["H", "2i", 0.3249, 0.7265, 0.5381], ["H", "2i", 0.2016, -0.0919, 0.6539], ["H", "2i", 0.3087, 0.8628, 0.1517], ["H", "2i", 0.4431, 0.8302, 0.0678], ["H", "2i", 0.265, 0.181, 0.7077], ["H", "2i", 0.3632, 0.009, 0.6076], ["H", "2i", 0.5471, 0.8894, 0.7266], ["H", "2i", 0.4747, 0.5774, 0.814], ["H", "2i", 0.3708, 0.3436, 0.8305], ["H", "2i", 0.4626, 0.1895, 0.1628], ["Cl", "2i", 0.2523, 0.9125, 0.3225], ["Cl", "2i", 0.3617, 0.2957, 1.0059]], "relaxed_in": "r²SCAN+rVV10", "starting_structure": "a measured one from the Crystallography Open Database"}, "values": {"band_gap_eV": 4.36, "gap_type": "indirect, but nearly direct", "valence_top_at": "Γ", "conduction_bottom_at": "zone-boundary point k = (0.5, −0.5, 0)", "least_direct_gap_eV": 4.39, "least_direct_gap_at": "Γ", "sizes_of_the_largest_moments_within_atomic_spheres_μB": {"Cu": 0.71}}, "ground_state": {"method": "r²SCAN+rVV10", "program": "dft", "energy_above_hull_meV_per_atom": 53, "band_gap_eV": 1.97, "magnetic_order": "antiferromagnetic", "kind_of_order_is_decided_in_this_method": false}, "notes_on_the_results": {"notes": ["The remaining notes are on the crystal's structure and ground state.", "The crystal's relaxation moved far from the starting structure.", "Its volume ends 7% smaller than in the measured structure from which it began. The calculation leaves out thermal and zero-point expansion.", "The magnetic order is undecided, since the lowest states are too close to rank with confidence."]}, "run_times": {"this_property": ["HSE06 single point with band energies (74 atoms, 18 k-points, bands at 6 k-points, spin-polarised): 2.9 min on 32 vCPUs (Intel Xeon)."]}}